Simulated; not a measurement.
{"formula": "Ba8Ga2Sn", "space_group": "C2/m", "property": "Mössbauer parameters", "of": {"nucleus": "119Sn"}, "method": {"name": "r²SCAN", "program": "dft", "known_error": "In our tests its isomer shifts missed 27 measured ones by 0.12 mm/s on average, and its splittings were typically a quarter off, and too large for tin(II)."}, "notes": ["The parameters are for atoms at rest. Velocities are for the γ ray of 23.87 keV. The splitting has the sign of eQVzz, for the excited level's tabulated quadrupole moment Q of −132 mb (Stone, IAEA, INDC(NDS)-0833, 2021).", "The hyperfine field rests on the calculated magnetic order, leaves out its orbital and dipolar parts, and isn't given as a value. At Sb in Pd₂MnSb it was 15% too large (Phys. Rev. C 13, OSTI 7362589).", "The isomer shift is against CaSnO₃ or SnO₂, from the density at the nucleus by a straight line that is fitted to the measured shifts of 27 sites. How well it ranks similar crystals hasn't been tested.", "Spin–orbit coupling is left out, which can move the gradients at and beside Sn. In our tests it moved some heavy elements' by next to nothing, and Bi's in Bi₂Se₃ by over half.", "The gradients are those of the magnetic state, whose order, uneven filling of the orbitals or slight distortion can give a site a gradient or an asymmetry that the structure's symmetry forbids.", "Where the asymmetry is near 1, the signs and Vzz's axis say little."], "caution": "The crystal's structure or ground state is in some doubt; see the notes after the results.", "values": {"sites": {"Sn": {"isomer_shift_mm_per_s": 2.0, "quadrupole_splitting_mm_per_s": -0.77, "Vzz_1e21_V_per_m2": 8.24, "asymmetry": 0.92, "Vzz_axis": "at 48° to its shortest bond (to Ba)", "contact_hyperfine_field_T": null}}}, "structure": {"cell": {"a": 20.886, "b": 5.889, "c": 8.451, "beta": 110.37}, "sites": [["Ba", "4i", 0.0987, 0, 0.4494], ["Ba", "4i", 0.1721, 0, 0.962], ["Ba", "4i", 0.3018, 0, 0.6882], ["Ba", "4i", 0.4673, 0, 0.2137], ["Ga", "4i", 0.317, 0, 0.3081], ["Sn", "2a", 0, 0, 0]], "relaxed_in": "r²SCAN", "starting_structure": "a calculated one from the Alexandria database"}, "ground_state": {"method": "r²SCAN", "program": "dft", "energy_above_hull_meV_per_atom": 31, "magnetic_order": "ferromagnetic", "kind_of_order_is_decided_in_this_method": false}, "notes_on_the_results": {"notes": ["At Sn the calculation gives a contact hyperfine field of +8.9 T, counted as positive along the crystal's net spin moment.", "By Löwdin's projections, Sn's valence shell holds 1.42 s and 3.14 p electrons, of which the p orbital along the axis of Vzz holds 1.00 electrons, and the two across it 1.07 each on average. These counts move charge from anions to cations, so they compare only between sites with like neighbours, and to about 0.03 electron. In our tests an imbalance of under 0.2 electron followed the gradient poorly. In a few test crystals an s electron was worth about +3.6 mm/s of shift, and a p electron −0.4.", "The remaining notes are on the crystal's structure and ground state.", "DFT often gives a metal weak moments that the real one lacks, so this one's may not be real."]}, "run_times": {"this_property": ["r²SCAN single point with electric field gradients, 2 runs (11 atoms, spin-polarised): 72 s (200 k-points) and 2.7 min (432 k-points) on 16 vCPUs (AMD EPYC).", "r²SCAN single point (11 atoms, 200 k-points, spin-polarised): 1.9 min on 16 vCPUs (AMD EPYC).", "Together these used 93 vCPU-minutes."]}}